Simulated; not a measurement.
{"formula": "NH4LiSO4", "space_group": "Pna2_1", "property": "effective masses", "method": {"name": "r²SCAN without spin–orbit coupling or phonons, as the bare bands' conductivity masses, averaged over each edge's carriers at 300 K", "program": "The DFT code and BoltzTraP2 26.3.1", "known_error": "We have no test on bands as narrow as its holes', whose masses depend strongly on the functional, and whose real carriers often hop as small polarons, while in our tests the electrons' masses of 12 semiconductors were 8% off HSE06's."}, "notes": ["A carrier's mass is the harmonic mean over directions.", "The distance to the next band is the least at one k-point, among the states within 0.1 eV of the edge.", "A density-of-states mass gives the effective density of states at 300 K, and can lie under the conductivity mass where a band isn't parabolic.", "The remaining notes are on the crystal's structure and ground state.", "The gap in r²SCAN is typically 20 to 30% too narrow, by our tests."], "structure": {"cell": {"a": 8.744, "b": 9.087, "c": 5.27}, "sites": [["Li", "4a", 0.1827, 0.0876, 0], ["N", "4a", 0.0037, 0.279, 0.4853], ["H", "4a", 0.0089, 0.8229, 0.9063], ["H", "4a", 0.0305, 0.2682, 0.6732], ["H", "4a", 0.093, 0.333, 0.3957], ["H", "4a", 0.0961, 0.6615, 0.9604], ["S", "4a", 0.203, 0.919, 0.4974], ["O", "4a", 0.035, 0.9091, 0.4973], ["O", "4a", 0.2303, 0.2825, 0.8949], ["O", "4a", 0.2422, 0.4426, 0.2619], ["O", "4a", 0.2479, 0.5461, 0.8393]], "relaxed_in": "r²SCAN", "starting_structure": "a calculated one from the Materials Project"}, "values": {"electron_mass_mₑ": 0.6, "electron_masses_by_direction_mₑ": {"along c": 0.59, "along b": 0.6, "along a": 0.62}, "electron_density_of_states_mass_mₑ": 0.6, "effective_density_of_conduction_states_at_300_K_per_cm3": 1.2e+19, "conduction_bottom_at": "Γ", "distance_to_the_next_conduction_band_eV": 1.4, "hole_mass_mₑ": 13, "hole_masses_by_direction_mₑ": {"along a": 6.7, "along b": 25, "along c": 28}, "hole_density_of_states_mass_mₑ": 10, "effective_density_of_valence_states_at_300_K_per_cm3": 7.9e+20, "valence_top_at": "Γ", "distance_to_the_next_valence_band_eV": 0.0}, "ground_state": {"method": "r²SCAN", "program": "dft", "energy_above_hull_meV_per_atom": 0, "magnetic_order": "none"}, "run_times": {"this_property": ["r²SCAN single point with band energies, 5 runs (44 atoms, 24 k-points): from 15 s (bands at 35 k-points) to 68 s (bands at 320 k-points) on 16 vCPUs (AMD EPYC), summing to 3.6 min.", "BoltzTraP2, band interpolation and Boltzmann transport (44 atoms, 13 bands, 256 irreducible k-points): 4 s on 4 vCPUs (AMD EPYC).", "Together these used 58 vCPU-minutes."]}}